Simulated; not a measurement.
{"formula": "BaMnPF", "space_group": "P4/nmm", "property": "quasiparticle band gap", "method": {"name": "G₀W₀ from r²SCAN, without phonons or spin–orbit coupling, but for the values that name the coupling", "program": "VASP 6.6.1", "known_error": "In our tests on 16 magnetic insulators of 3d metals, G₀W₀ from r²SCAN missed the measured gap, mostly an optical one, by 0.35 eV on average and by 1.1 at worst, and was usually too narrow."}, "notes": ["VASP gives the quasiparticle levels, in the ground state's magnetic order, and our own scripts extrapolate them in k-points and basis and interpolate them between k-points.", "The remaining notes are on the crystal's structure and ground state.", "r²SCAN can choose the wrong magnetic order, or give one to a crystal that really has none."], "caution": "Some of these results are doubtful; see the notes after them.", "values": {"band_gap_eV": 1.8, "gap_type": "direct, or nearly so", "valence_top_at": "Γ", "conduction_bottom_at": "Γ", "least_direct_gap_eV": 1.8, "numerical_error_eV": 0.07, "band_gap_with_spin_orbit_eV": 1.79, "band_gap_in_r²SCAN_eV": 1.24, "quasiparticle_weight_at_valence_top": 0.72, "quasiparticle_weight_at_conduction_bottom": 0.76}, "structure": {"origin_choice": 2, "cell": {"a": 4.166, "c": 9.523}, "sites": [["Ba", "2c", 0.25, 0.25, 0.3329], ["Mn", "2a", 0.75, 0.25, 0], ["P", "2c", 0.25, 0.25, 0.8593], ["F", "2b", 0.75, 0.25, 0.5]], "relaxed_in": "r²SCAN", "starting_structure": "a measured one from the Crystallography Open Database"}, "ground_state": {"method": "r²SCAN", "program": "our DFT code", "energy_above_hull_meV_per_atom": 0, "band_gap_eV": 1.23, "magnetic_order": "antiferromagnetic"}, "notes_on_the_results": {"notes": ["Other k-points, in another valley or along a flat band, lie so near an edge in energy that whether the gap is direct is too close to tell.", "In r²SCAN the conduction-band bottom lies elsewhere, at M.", "By their charge within the atoms' spheres, the states at the top are 43% Mn d and 21% P p, and those at the bottom 22% Mn d. At the bottom, most of the charge lies between the spheres. At the k-points that were calculated, the lowest empty level with 35% or more of its charge in d orbitals lies 0.15 eV above the bottom. It has 61% in them, with most on Mn. In r²SCAN a d level is the lowest. The bands are mixed, so counting d levels from another share moves G₀W₀'s margin, to 0.00 eV from 30%. In these runs r²SCAN's own gap is 1.24 eV, and these two states lie 1.30 eV apart in it. The electrons' permittivity ε∞, in the RPA on r²SCAN's orbitals, is 6.1 on the finest mesh, and 6.5 on the one before. The quasiparticles' weights Z are 0.72 at the top and 0.76 at the bottom.", "Convergence: meshes of 4, 16 and 32 k-points, with the screening and the empty bands cut off at 100 eV, put the two edge states 1.73 eV apart. Extrapolating the mesh changes that by +0.01 eV, and extrapolating the basis by +0.06 eV. These steps are numerical, and only their sum is G₀W₀'s gap. The basis's effect was found on a coarse mesh, with cutoffs of up to 340 eV, and carried to these states by a fit on their orbitals. The gap's numerical error is about ±0.07 eV, mostly from the basis.", "With spin–orbit coupling and the spins along c, the gap is 1.79 eV and the lowest empty d level lies 0.15 eV above the bottom. The shifts are those of like states in self-consistent r²SCAN+U, at the edges' k-points and others near them in energy. That run has a U of 4 eV, starts from the collinear filling of the d orbitals, and tries no other."]}, "run_times": {"this_property": ["Our DFT code, r²SCAN single point with band energies (8 atoms, 256 k-points, bands at 5 k-points, spin-polarised): 24 s on 4 vCPUs (Intel Xeon)."]}}